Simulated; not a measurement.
{"formula": "Sn2O(SO4)", "space_group": "P-42_1c", "property": "point defect", "of": {"defect": "interstitial Sn"}, "method": {"name": "r²SCAN supercell at one k-point, searched from several starting structures in PBEsol, corrected for its size, and set against HSE06's band edges", "program": "VASP 6.6.1, with our DFT code for the band edges and the permittivity, and pydefect 0.10.1 for the correction"}, "notes": ["Charges from +4 to −4 were calculated, in a supercell of 128 atoms whose images lie 14.2 Å apart. There, at one mean-value k-point, away from Γ, VASP relaxed 32 defect structures with PBEsol, and then, with r²SCAN, the best at each charge that the defect held. A relaxation stops, often at its first step in the second functional, once it is predicted to gain under 4 meV more in the first or 8 meV in the second, and that gain is counted. One that runs out of steps may have up to 50 meV left. The size correction (after Kumagai and Oba) uses a static permittivity of 15.7 to 17.3 by axis.", "The band edges are HSE06's, by our DFT code, 4.6 eV apart. Aligned by the mean electrostatic potential, HSE06's valence-band top lies 0.38 eV below r²SCAN's, and its conduction-band bottom 0.27 eV above r²SCAN's, whose gap is 3.94 eV with the supercell's settings. These values leave out spin–orbit coupling, which narrows the ground state's gap by 0.02 eV. Unless it is said below, a deep level stays put while those edges move, so its depth changes by that edge's shift.", "Each charge's spin was chosen at a k-point that splits degenerate levels, and in PBEsol unless another came close there, so a higher one may be the true one. Only its likeliest places were calculated, so a lower one may have been missed. Only the nearest neighbours are listed, so longer bonds may be left out.", "The remaining notes are on the crystal's structure and ground state.", "The gap in r²SCAN is typically 20 to 30% too narrow, by our tests."], "caution": "Some of these results are doubtful; see the notes after them.", "values": {"stable_charges": null, "transition_levels": null, "formation_energy_with_fermi_level_at_valence_band_top_eV": null, "formation_energy_with_fermi_level_in_mid_gap_eV": null}, "structure": {"cell": {"a": 10.979, "c": 8.974}, "sites": [["Sn", "8e", 0.005, 0.1618, 0.1337], ["Sn", "8e", 0.0154, 0.2896, 0.757], ["S", "8e", 0.2072, 0.7925, 0.5078], ["O", "8e", 0.0169, 0.1266, 0.8881], ["O", "8e", 0.102, 0.8322, 0.5989], ["O", "8e", 0.1521, 0.321, 0.438], ["O", "8e", 0.1583, 0.7151, 0.0055], ["O", "8e", 0.1653, 0.1871, 0.65]], "relaxed_in": "r²SCAN", "starting_structure": "a calculated one from the Materials Project"}, "ground_state": {"method": "r²SCAN", "program": "our DFT code", "energy_above_hull_meV_per_atom": 164, "magnetic_order": "none"}, "notes_on_the_results": {"notes": ["The defect's levels aren't settled, since at a charge of 0 a run didn't finish or didn't settle, and at a charge of +4 the whole cell rearranged. Started from the same rearrangement, the perfect supercell gains nothing that matters in PBEsol, so the rearrangement is the defect's own, and reaches too far for this cell.", "The study goes on without counting those runs of the defect, so none of the numbers below is settled. As the Fermi level rises through the gap, the defect's charge goes from +4 to +3, then +2, then 0, then −1, then −2, then −3. (+4/+3) lies 0.15 eV above the valence-band top and 4.44 eV below the conduction-band bottom. (+3/+2) lies 0.17 eV above the valence-band top and 4.42 eV below the conduction-band bottom. (+2/0) lies 2.41 eV above the valence-band top and 2.18 eV below the conduction-band bottom. It takes more than one electron at once, but there the charge +1 lies 0.01 eV higher, so near that a negative U isn't shown. (0/−1) lies 2.82 eV above the valence-band top and 1.77 eV below the conduction-band bottom. (−1/−2) lies 2.85 eV above the valence-band top and 1.75 eV below the conduction-band bottom. (−2/−3) lies 3.44 eV above the valence-band top and 1.15 eV below the conduction-band bottom.", "At a charge of +2, it has 4 O at 2.31 to 2.36 Å. At a charge of +3, with one unpaired electron and 58% of the atoms' spin on four Sn, it has 3 O at 2.31 to 2.66 Å. At a charge of +4, it has 3 O at 2.15 to 2.44 Å, and 2 O atoms have moved 0.7 to 0.8 Å towards it. At a charge of 0, it has 1 O at 1.96 Å, and one O atom has moved 2.2 Å off its site. At a charge of −1, with one unpaired electron and 70% of the atoms' spin on two Sn, it has 1 O at 2.09 Å, and one O atom has moved 2.0 Å off its site.", "Formation energy, not settled: 4.18 eV with the Fermi level in mid-gap (−0.73 eV at the valence-band top and −0.26 eV at the conduction-band bottom), under the conditions of growth that favour the defect most, with a chemical potential, counted from the element at 0 K, of −2.16 eV for Sn, in equilibrium with elemental S, solid SnO₂ from the Materials Project and solid Sn(SO₄)₂ from the Materials Project. Where the energy is below zero, the defect would form until it had moved the Fermi level. These energies put the crystal 164 meV per atom above its competing phases of other formulas, so it is taken as level with them, which narrows the chemical potentials' range or fixes them.", "At a charge of 0 the defect can capture a hole from the valence-band top, which frees 2.40 eV. Its luminescence isn't settled, since its levels aren't, so these numbers are only for information. The atoms then rearrange, by 72.0 amu^½ Å in mass-weighted distance, and give 1.86 eV to phonons, so the emission peaks at 0.54 eV. Of that relaxation, 0.29 eV is the correction for the cell's size, mostly for the ions' polarisation beyond it. The motion and its forces are only those within the cell. An atom moves by 1.5 Å or more, so that distance is too long if a like site lies nearer. By the forces that set off that motion, the phonons' mean energy is 22 meV, and so the Huang–Rhys factor is 84. That makes the band 0.48 eV wide at half its height in the cold, and 0.75 eV at 300 K. The two states' parabolas cross 0.04 eV up, which is the classical barrier to capture without light. Any error in HSE06's gap passes into these energies. This capture is at the level (+1/0), 2.40 eV above the valence-band top and 2.19 eV below the conduction-band bottom. That isn't among the levels above, since the state at a charge of +1 misses being stable by 0.01 eV where it comes nearest. In that state, with one unpaired electron and 54% of the atoms' spin on one Sn, it has 4 O at 2.43 Å.", "At a charge of +4 and 0 at least one starting structure didn't settle, or rearranged the whole cell, and is left out. That near the valence-band top, and at so high a charge, (+4/+3) and (+3/+2) may not lie in the gap at all, given the error of the correction for the cell's size.", "These further numbers aren't settled. Another state at a charge of +4 isn't counted, since the whole cell rearranged. If it is counted, then by r²SCAN's own states, at +4, +3, +2, +1, 0, −1, −2, −3 and −4, (+4/+2) lies 0.68 eV above the valence-band top.", "The remaining notes are on the crystal's structure and ground state.", "Learned potentials relaxed some other structures of this formula and put them higher, and DFT didn't calculate them, so one may still be lower."], "on_the_method": {"known_error": "This sort of defect wasn't checked systematically, but donors' levels deeper than 0.1 eV were 0.4 eV from measured ones on average, and anion vacancies' 0.6 eV; formation energies were 0.5 eV off for Schottky and Frenkel pairs, nearly all in halides, and a like calculation of neutral oxygen vacancies was 0.8 eV off."}}, "run_times": {"this_property": ["Our DFT code, r²SCAN single point, 2 runs (64 atoms): 30 s (3×3×3 k-mesh) and 2.2 min (54 k-points) on 4 vCPUs (Intel Xeon).", "Our DFT code, HSE06 single point (64 atoms, 4 k-points): 5.3 min on 32 vCPUs (Intel Xeon).", "Our DFT code, r²SCAN single point with band energies (64 atoms, 16 k-points, bands at 4 k-points): 25 s on 16 vCPUs (Intel Xeon).", "Our DFT code, r²SCAN DFPT Γ-point phonons, permittivity and Born charges with their ground state (64 atoms, 3×3×3 k-mesh, further k-points of its own for the field's response): 9.2 min on 16 vCPUs (AMD EPYC).", "pydefect, finite-size charge corrections, 38 runs: 1 to 4 s each on 4 vCPUs (AMD EPYC), summing to 93 s.", "Its runs, timed or not, include those on the perfect crystal, and any on an element, but not those behind its hull of competing phases."]}}